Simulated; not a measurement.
{"formula": "YRu2P2", "space_group": "I4/mmm", "property": "shifts of the vibrations at Γ with pressure", "method": {"name": "harmonic modes at Γ, from force constants by perturbation theory in r²SCAN, in cells with 2% less and more volume, with the shape and atoms relaxed", "program": "The DFT code, with our own scripts for the modes and their slopes", "known_error": "In our only test on a metal, Sb, the slope was nearly twice the measured one, while in 14 insulators without moments, half of 62 measured slopes, all under 10 cm⁻¹ per GPa, were met within 0.4."}, "notes": ["A Grüneisen parameter is −d ln ν/d ln V, and a slope is that times the frequency over the bulk modulus, both at zero pressure and 0 K.", "In our tests, two codes' Grüneisen parameters differed by up to 0.15 for lines above 170 cm⁻¹, and mostly by up to 0.4 for those from 90 to 150, and none under 90 was compared. For a line near 90 cm⁻¹ that pressure softens fast, they were −5.9 and −4.4.", "In our tests on 20 non-magnetic metals in r²SCAN, 1.5 times the k-points along each axis changed the highest line's Grüneisen parameter by 3% or less in 18, and by 10 and 14% in the other two.", "The k-points can move a metal's low modes far: in our tests a denser mesh raised one by half in one metal, and made a large imaginary one real in another."], "caution": "Some of these results are doubtful; see the notes after them.", "structure": {"cell": {"a": 4.032, "c": 9.569}, "sites": [["Y", "2a", 0, 0, 0], ["Ru", "4d", 0, 0.5, 0.25], ["P", "4e", 0, 0, 0.3739]], "relaxed_in": "r²SCAN", "starting_structure": "a calculated one from the Materials Project"}, "values": {"highest_mode_slope_cm-1_per_GPa": 6.2, "highest_mode_gruneisen_parameter": 2.48, "least_gruneisen_parameter_of_modes_from_50_cm-1": 1.0, "modes": [{"frequency_cm-1": 100, "symmetry": "B1g", "allowed_in": "Raman", "gruneisen_parameter": 4.8, "slope_cm-1_per_GPa": 2.9, "kinetic_energy_and_motion": "Ru 100%"}, {"frequency_cm-1": 125, "symmetry": "Eu", "allowed_in": "infrared", "gruneisen_parameter": 3.6, "slope_cm-1_per_GPa": 2.7, "kinetic_energy_and_motion": "Y 73%, Ru 26%"}, {"frequency_cm-1": 182, "symmetry": "A2u", "allowed_in": "infrared", "gruneisen_parameter": 2.35, "slope_cm-1_per_GPa": 2.6, "kinetic_energy_and_motion": "Y 74%, Ru 22%"}, {"frequency_cm-1": 236, "symmetry": "Eg", "allowed_in": "Raman", "gruneisen_parameter": 1.0, "slope_cm-1_per_GPa": 1.4, "kinetic_energy_and_motion": "Ru 72%, P 28%"}, {"frequency_cm-1": 321, "symmetry": "A2u", "allowed_in": "infrared", "gruneisen_parameter": 1.32, "slope_cm-1_per_GPa": 2.5, "kinetic_energy_and_motion": "P 79%, Ru 21%; stretches Ru–P"}, {"frequency_cm-1": 324, "symmetry": "Eu", "allowed_in": "infrared", "gruneisen_parameter": 1.76, "slope_cm-1_per_GPa": 3.5, "kinetic_energy_and_motion": "P 81%, Ru 17%; stretches Ru–P"}, {"frequency_cm-1": 350, "symmetry": "Eg", "allowed_in": "Raman", "gruneisen_parameter": 1.54, "slope_cm-1_per_GPa": 3.2, "kinetic_energy_and_motion": "P 72%, Ru 28%; stretches Ru–P"}, {"frequency_cm-1": 414, "symmetry": "A1g", "allowed_in": "Raman", "gruneisen_parameter": 2.48, "slope_cm-1_per_GPa": 6.2, "kinetic_energy_and_motion": "P 100%; stretches P–P and Ru–P"}], "bulk_modulus_GPa": 166, "percent_change_of_axes_for_1_percent_of_volume": {"a": 0.25, "c": 0.5}}, "ground_state": {"method": "r²SCAN", "program": "dft", "energy_above_hull_meV_per_atom": 0, "magnetic_order": "none"}, "notes_on_the_results": {"notes": ["If it's really a metal, free electrons largely hide the infrared lines.", "A separate calculation of its harmonic spectrum, by frozen waves, found no imaginary mode at its own wavevectors."]}, "run_times": {"this_property": ["r²SCAN relaxation in a fixed cell, 7 runs (5 atoms, 1,152 k-points): from 10 s (1 step) to 17 s (3 steps) on 4 vCPUs (AMD EPYC), summing to 91 s.", "r²SCAN DFPT Γ-point phonons with their ground state, 3 runs (5 atoms, 1,152 k-points): 93 s to 2.1 min each on 16 vCPUs (AMD EPYC), summing to 5.3 min.", "Together these used 92 vCPU-minutes."]}}